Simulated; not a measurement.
{"formula": "Cs2Hg3I8", "space_group": "Cm", "property": "cell", "units": {"volume": "Å³ per atom", "a": "Å", "b": "Å", "c": "Å", "β": "degrees"}, "notes": ["A calculated cell leaves out zero-point and thermal expansion, unless its method names them.", "The starting structure is a calculated one from the Materials Project, with 13 atoms in the primitive cell.", "A method without structure_from relaxed the crystal itself. Its time sums all of its runs on this crystal, with any search of magnetic orders. A method with structure_from starts from that ground state, whose runs its time leaves out, and so does one with relaxed_again_from, which then relaxes the crystal by its own method. Runs on elements and free atoms, which many crystals share, are mostly left out too. Machines differ, so like runs' times can differ severalfold. K-points are counted before symmetry."], "caution": "Some of these results are doubtful; see the notes after them.", "calculated": {"the local density approximation": [{"method": "LDA", "program": "our DFT code", "values": {"volume": 40.96, "a": 7.175, "b": 21.268, "c": 7.423, "β": 109.92}, "vCPU_hours": 0.19, "longest_run": "Our DFT code, LDA relaxation (13 atoms, 15 k-points, 7 steps): 42 s on 4 vCPUs (AMD EPYC)"}], "GGAs": [{"method": "AM05", "program": "VASP 6.6.1", "caution": "Some of these results are doubtful; see the notes after them.", "values": {"volume": 52.95, "a": 7.659, "b": 22.501, "c": 8.475, "β": 109.51}}, {"method": "BLYP", "program": "our DFT code", "caution": "Some of these results are doubtful; see the notes after them.", "values": {"volume": 63.3, "a": 8.07, "b": 23.932, "c": 9.128, "β": 111.01}, "vCPU_hours": 0.43, "longest_run": "Our DFT code, BLYP relaxation (13 atoms, 15 k-points, 12 steps): 67 s on 4 vCPUs (AMD EPYC)"}, {"method": "PBE", "program": "VASP 6.6.1", "caution": "Some of these results are doubtful; see the notes after them.", "values": {"volume": 52.54, "a": 7.669, "b": 22.778, "c": 8.293, "β": 109.46}}, {"method": "PBE", "program": "our DFT code", "caution": "Some of these results are doubtful; see the notes after them.", "values": {"volume": 52.64, "a": 7.676, "b": 22.78, "c": 8.316, "β": 109.74}, "vCPU_hours": 0.31, "longest_run": "Our DFT code, PBE relaxation (13 atoms, 15 k-points, 6 steps): 52 s on 4 vCPUs (AMD EPYC)"}, {"method": "PBEsol", "program": "our DFT code", "values": {"volume": 44.77, "a": 7.341, "b": 21.87, "c": 7.699, "β": 109.63}, "vCPU_hours": 0.22, "longest_run": "Our DFT code, PBEsol relaxation (13 atoms, 15 k-points, 7 steps): 46 s on 4 vCPUs (AMD EPYC)"}, {"method": "PBEsol", "program": "VASP 6.6.1", "values": {"volume": 44.61, "a": 7.342, "b": 21.845, "c": 7.683, "β": 109.72}}, {"method": "revPBE", "program": "our DFT code", "caution": "Some of these results are doubtful; see the notes after them.", "values": {"volume": 62.66, "a": 8.064, "b": 23.773, "c": 9.072, "β": 110.48}, "vCPU_hours": 0.31, "longest_run": "Our DFT code, revPBE relaxation (13 atoms, 15 k-points, 11 steps): 93 s on 4 vCPUs (AMD EPYC)"}, {"method": "RPBE", "program": "our DFT code", "caution": "Some of these results are doubtful; see the notes after them.", "values": {"volume": 63.01, "a": 8.076, "b": 23.973, "c": 9.045, "β": 110.69}, "vCPU_hours": 0.33, "longest_run": "Our DFT code, RPBE relaxation (13 atoms, 15 k-points, 12 steps): 68 s on 4 vCPUs (AMD EPYC)"}], "GGAs with dispersion forces": [{"method": "BEEF-vdW", "program": "VASP 6.6.1", "values": {"volume": 52.94, "a": 7.737, "b": 23.114, "c": 8.218, "β": 110.5}}, {"method": "optB86b-vdW", "program": "VASP 6.6.1", "values": {"volume": 44.42, "a": 7.372, "b": 21.878, "c": 7.648, "β": 110.56}}, {"method": "optB88-vdW", "program": "VASP 6.6.1", "values": {"volume": 45.21, "a": 7.411, "b": 22.026, "c": 7.694, "β": 110.65}}, {"method": "PBE+D3", "program": "our DFT code", "values": {"volume": 44.74, "a": 7.367, "b": 21.931, "c": 7.662, "β": 110.02}, "vCPU_hours": 0.24, "longest_run": "Our DFT code, PBE+D3 relaxation (13 atoms, 15 k-points, 7 steps): 46 s on 4 vCPUs (AMD EPYC)"}, {"method": "rev-vdW-DF2", "program": "VASP 6.6.1", "values": {"volume": 44.89, "a": 7.39, "b": 21.96, "c": 7.677, "β": 110.47}}, {"method": "revPBE+D3", "program": "our DFT code", "caution": "Some of these results are doubtful; see the notes after them.", "values": {"volume": 44.5, "a": 7.37, "b": 21.881, "c": 7.614, "β": 109.56}, "vCPU_hours": 0.21, "longest_run": "Our DFT code, revPBE+D3 relaxation (13 atoms, 15 k-points, 8 steps): 34 s on 4 vCPUs (AMD EPYC)"}, {"method": "rVV10", "program": "VASP 6.6.1", "values": {"volume": 45.02, "a": 7.409, "b": 21.98, "c": 7.678, "β": 110.6}}, {"method": "vdW-DF-cx", "program": "VASP 6.6.1", "values": {"volume": 44.07, "a": 7.346, "b": 21.809, "c": 7.628, "β": 110.35}}, {"method": "vdW-DF2", "program": "VASP 6.6.1", "values": {"volume": 50.69, "a": 7.651, "b": 22.936, "c": 7.996, "β": 110.08}}, {"method": "vdW-DF3-opt2", "program": "VASP 6.6.1", "values": {"volume": 44.0, "a": 7.352, "b": 21.809, "c": 7.618, "β": 110.52}}], "meta-GGAs": [{"method": "LAK", "program": "VASP 6.6.1", "values": {"volume": 48.39, "a": 7.522, "b": 22.534, "c": 7.879, "β": 109.59}}, {"method": "MS2", "program": "VASP 6.6.1", "values": {"volume": 48.3, "a": 7.511, "b": 22.331, "c": 7.943, "β": 109.48}}, {"method": "revTPSS", "program": "VASP 6.6.1", "caution": "Some of these results are doubtful; see the notes after them.", "values": {"volume": 51.62, "a": 7.633, "b": 22.538, "c": 8.235, "β": 108.65}}, {"method": "r²SCAN", "program": "our DFT code", "values": {"volume": 48.23, "a": 7.516, "b": 22.346, "c": 7.921, "β": 109.52}, "vCPU_hours": 0.41, "longest_run": "Our DFT code, r²SCAN single point (13 atoms, 15 k-points, spin-polarised): 56 s on 4 vCPUs (Intel Xeon)"}, {"method": "r²SCAN", "program": "VASP 6.6.1", "values": {"volume": 48.26, "a": 7.513, "b": 22.354, "c": 7.915, "β": 109.3}}, {"method": "r²SCAN", "program": "ABINIT 10.8.3", "values": {"volume": 48.4, "a": 7.524, "b": 22.348, "c": 7.924, "β": 109.21}}, {"method": "r²SCAN+D3", "program": "our DFT code", "values": {"volume": 45.64, "a": 7.41, "b": 22.019, "c": 7.741, "β": 110.04}, "vCPU_hours": 0.61, "longest_run": "Our DFT code, r²SCAN+D3 relaxation (13 atoms, 15 k-points, 7 steps): 86 s on 16 vCPUs (Intel Xeon)"}, {"method": "r²SCAN+D4", "program": "our DFT code", "values": {"volume": 46.31, "a": 7.437, "b": 22.11, "c": 7.789, "β": 109.92}, "vCPU_hours": 0.31, "longest_run": "Our DFT code, r²SCAN+D4 single point (13 atoms, 15 k-points, spin-polarised): 39 s on 4 vCPUs (AMD EPYC)"}, {"method": "r²SCAN+rVV10", "program": "our DFT code", "values": {"volume": 44.58, "a": 7.37, "b": 21.858, "c": 7.665, "β": 110.16}, "vCPU_hours": 0.5, "longest_run": "Our DFT code, r²SCAN+rVV10 single point (13 atoms, 15 k-points, spin-polarised): 57 s on 4 vCPUs (Intel Xeon)"}, {"method": "r²SCAN-L", "program": "VASP 6.6.1", "values": {"volume": 47.85, "a": 7.478, "b": 22.326, "c": 7.888, "β": 109.17}}, {"method": "SCAN", "program": "VASP 6.6.1", "values": {"volume": 46.78, "a": 7.455, "b": 22.216, "c": 7.803, "β": 109.77}}], "hybrid functionals": [{"method": "B3LYP", "program": "our DFT code", "caution": "Some of these results are doubtful; see the notes after them.", "values": {"volume": 59.0, "a": 7.887, "b": 23.378, "c": 8.893, "β": 110.68}, "vCPU_hours": 2.5, "longest_run": "Our DFT code, B3LYP relaxation (13 atoms, 10 k-points, 9 steps): 5.8 min on 16 vCPUs (Intel Xeon)"}, {"method": "HSE06", "program": "our DFT code", "caution": "Some of these results are doubtful; see the notes after them.", "values": {"volume": 51.47, "a": 7.609, "b": 22.552, "c": 8.258, "β": 109.21}, "vCPU_hours": 1.5, "longest_run": "Our DFT code, HSE06 relaxation (13 atoms, 10 k-points, 7 steps): 1.9 min on 16 vCPUs (Intel Xeon)"}, {"method": "HSE06", "program": "VASP 6.6.1", "caution": "Some of these results are doubtful; see the notes after them.", "values": {"volume": 51.79, "a": 7.628, "b": 22.612, "c": 8.258, "β": 109.03}}, {"method": "HSE06+D3", "program": "our DFT code", "caution": "Some of these results are doubtful; see the notes after them.", "values": {"volume": 42.62, "a": 7.269, "b": 21.602, "c": 7.514, "β": 110.07}, "vCPU_hours": 1.3, "longest_run": "Our DFT code, HSE06+D3 relaxation (13 atoms, 10 k-points, 6 steps): 92 s on 16 vCPUs (AMD EPYC)"}, {"method": "HSEsol", "program": "our DFT code", "values": {"volume": 45.8, "a": 7.379, "b": 21.954, "c": 7.795, "β": 109.42}, "vCPU_hours": 5.5, "longest_run": "Our DFT code, HSEsol relaxation (13 atoms, 10 k-points, 7 steps): 13 min on 16 vCPUs (AMD EPYC)"}, {"method": "PBE0", "program": "our DFT code", "caution": "Some of these results are doubtful; see the notes after them.", "values": {"volume": 51.36, "a": 7.606, "b": 22.523, "c": 8.253, "β": 109.17}, "vCPU_hours": 1.4, "longest_run": "Our DFT code, PBE0 relaxation (13 atoms, 10 k-points, 7 steps): 2.0 min on 16 vCPUs (Intel Xeon)"}, {"method": "r²SCAN0", "program": "our DFT code", "values": {"volume": 48.01, "a": 7.494, "b": 22.278, "c": 7.925, "β": 109.38}, "vCPU_hours": 1.5, "longest_run": "Our DFT code, r²SCAN0 relaxation (13 atoms, 10 k-points, 7 steps): 1.8 min on 16 vCPUs (AMD EPYC)"}, {"method": "r²SCANh", "program": "our DFT code", "values": {"volume": 48.17, "a": 7.511, "b": 22.313, "c": 7.929, "β": 109.52}, "vCPU_hours": 1.1, "longest_run": "Our DFT code, r²SCANh relaxation (13 atoms, 10 k-points, 6 steps): 63 s on 16 vCPUs (AMD EPYC)"}]}, "without_a_value": [{"methods": ["OFR2 in VASP"], "why": "Our set-up doesn't run it."}], "notes_on_the_results": {"notes_on_several_methods": [{"methods": ["AM05", "BLYP", "PBE", "revPBE", "RPBE", "revPBE+D3", "revTPSS", "B3LYP", "HSE06", "HSE06+D3", "PBE0"], "note": "Its relaxation moved far from the starting structure, so its bonding may differ from the real crystal's."}]}}